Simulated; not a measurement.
{"material": "amorphous Si₀.₉B₀.₁O₁.₉₅ on 3C-SiC", "family": "amorphous insulators on silicon, germanium and other cubic channels", "design": {"channel": "3C-SiC", "host": "Si", "guest": "B", "share": 0.1, "nitrogen": 0}, "what": "one cell of amorphous Si₀.₉B₀.₁O₁.₉₅", "formula": "B4O78Si36", "method": "Quenched from the melt with the learned potential PET-MAD, which also gave the vibrations, and relaxed with its cell in r²SCAN (our DFT code). The gap with vibrations is from one snapshot, so its difference from the gap at rest is noisy. A gap is at Γ. It passes over one filled level for every 20 anions, and up to as many empty ones that are spread over fewer than ten atoms. The optical permittivity is from r²SCAN in VASP.", "check_against_measurements": {"summary": "This method failed its check, against internal photoemission from one group on 12 channels and photoemission from seven groups on silicon. Between channels, a change in the insulator's conduction edge over the channel's valence edge was 0.68 eV off (root mean square), where 0.5 was allowed and predicting no change gives 0.70. A change of insulator was 0.69 eV off for electrons, against 0.64, and 0.87 for holes, against 0.92. Without silica, both were about twice as far off as predicting no change. Against internal photoemission, the conduction edges of insulators other than silica lay 0.5 eV too low on silicon, on average, and 0.5 eV too high on germanium. Barriers for holes were 0.7 eV too high on average, and Al₂O₃'s and HfO₂'s on silicon 0.9 to 2.3 eV too high. Nine of the alloy channels weren't compared, SiGe among them. The channel's gap, which the barrier for electrons subtracts, is unchecked, as are the density, the permittivity and the bonds.", "properties": {}}, "caveats": ["By our own rule, a cell is partly crystallised if its cations' strongest Bragg peak is over half a perfect crystal's. Glassy ones have 0.15 to 0.4 of it, and some lie between.", "The hybrid's gaps of these glasses can miss those of real films by about 2 eV either way. Silica's is 9.9 eV against a measured 8.9 (Afanas'ev and Stesmans, 2000)."], "quench_ps": 13.8, "partly_crystallised": false, "density_g_cm3": 2.162, "optical_permittivity_zz": 2.096, "gap_ev": {"r2scan": 6.351, "hse06": 7.469, "dielectric_dependent_pbe0": 10.619, "dielectric_dependent_pbe0_with_vibrations": 10.088}, "cations": {"B": {"anions_around": 3.0, "median_bond_angstrom": 1.369}, "Si": {"anions_around": 4.0, "median_bond_angstrom": 1.619}}, "largest_force_left_ev_angstrom": 0.024, "structure_from_learned_potential": {"lattice_angstrom": [[12.123, 0.0, 0.0], [0.0, 12.123, 0.0], [0.0, 0.0, 12.123]], "sites_fractional": [["O", 0.3921, 0.0813, 0.3245], ["Si", 0.1995, 0.6546, 0.7225], ["O", 0.5363, 0.0568, 0.4757], ["O", 0.7351, 0.455, 0.0764], ["Si", 0.1755, 0.36, 0.59], ["O", 0.0491, 0.354, 0.552], ["Si", 0.5832, 0.1579, 0.1505], ["O", 0.0151, 0.4609, 0.3716], ["O", 0.1994, 0.0593, 0.4119], ["B", 0.7876, 0.7047, 0.9579], ["O", 0.2653, 0.3621, 0.2759], ["O", 0.1545, 0.9664, 0.9238], ["O", 0.4422, 0.4478, 0.5488], ["O", 0.9732, 0.4355, 0.8123], ["O", 0.5014, 0.6974, 0.3341], ["O", 0.9734, 0.9623, 0.0512], ["O", 0.9218, 0.7016, 0.5578], ["O", 0.1437, 0.5359, 0.217], ["Si", 0.8716, 0.113, 0.7867], ["Si", 0.685, 0.0373, 0.9496], ["O", 0.3271, 0.0501, 0.0245], ["O", 0.6518, 0.1284, 0.0408], ["O", 0.6441, 0.4096, 0.5811], ["O", 0.4802, 0.7176, 0.8595], ["O", 0.3564, 0.9937, 0.8193], ["Si", 0.268, 0.4903, 0.2405], ["Si", 0.3792, 0.6734, 0.3838], ["O", 0.0859, 0.1602, 0.9931], ["Si", 0.2149, 0.1162, 0.5328], ["B", 0.8468, 0.1839, 0.4266], ["O", 0.4896, 0.2434, 0.572], ["Si", 0.3493, 0.7378, 0.8862], ["O", 0.2835, 0.2599, 0.0061], ["B", 0.5487, 0.7971, 0.3094], ["Si", 0.5361, 0.3577, 0.5229], ["O", 0.7594, 0.6225, 0.2106], ["O", 0.0779, 0.7794, 0.425], ["Si", 0.01, 0.3418, 0.4264], ["O", 0.9948, 0.9044, 0.5701], ["Si", 0.1045, 0.4426, 0.8176], ["O", 0.6434, 0.8038, 0.2505], ["O", 0.9024, 0.0888, 0.4599], ["O", 0.5717, 0.9921, 0.8916], ["Si", 0.7295, 0.4945, 0.9492], ["O", 0.8842, 0.2445, 0.7725], ["Si", 0.7471, 0.4924, 0.5808], ["O", 0.515, 0.0735, 0.6965], ["Si", 0.8633, 0.8828, 0.0631], ["O", 0.4599, 0.1913, 0.1126], ["Si", 0.509, 0.0235, 0.3483], ["Si", 0.5655, 0.6637, 0.9492], ["O", 0.9678, 0.0537, 0.8559], ["O", 0.3018, 0.5744, 0.6863], ["O", 0.6069, 0.5398, 0.9174], ["O", 0.7655, 0.3945, 0.8707], ["Si", 0.4754, 0.0574, 0.8224], ["Si", 0.2877, 0.9638, 0.9316], ["O", 0.1292, 0.5741, 0.8037], ["O", 0.0852, 0.2618, 0.3492], ["O", 0.4981, 0.657, 0.0659], ["O", 0.3297, 0.5599, 0.3346], ["O", 0.7562, 0.0882, 0.8486], ["Si", 0.6826, 0.3021, 0.3214], ["O", 0.2639, 0.7532, 0.7861], ["O", 0.2578, 0.9402, 0.2283], ["O", 0.5864, 0.063, 0.2465], ["O", 0.786, 0.7371, 0.393], ["O", 0.4502, 0.1711, 0.8918], ["O", 0.8831, 0.0616, 0.665], ["O", 0.7556, 0.41, 0.2883], ["Si", 0.3668, 0.6331, 0.0826], ["Si", 0.9709, 0.0367, 0.5676], ["Si", 0.8616, 0.3749, 0.7798], ["O", 0.7568, 0.9506, 0.0203], ["O", 0.818, 0.523, 0.4676], ["O", 0.1315, 0.3807, 0.9325], ["O", 0.8279, 0.4338, 0.6666], ["O", 0.498, 0.8908, 0.3448], ["O", 0.3365, 0.0742, 0.5757], ["Si", 0.2486, 0.8088, 0.2433], ["Si", 0.4666, 0.1117, 0.5777], ["O", 0.8141, 0.5983, 0.9332], ["Si", 0.3416, 0.5318, 0.5667], ["Si", 0.0182, 0.5348, 0.2625], ["O", 0.8444, 0.8306, 0.188], ["O", 0.172, 0.3748, 0.7224], ["O", 0.2188, 0.1521, 0.2204], ["O", 0.3415, 0.5121, 0.1316], ["O", 0.3331, 0.8441, 0.9649], ["O", 0.0942, 0.0906, 0.589], ["O", 0.6373, 0.2654, 0.2031], ["O", 0.8714, 0.7761, 0.9814], ["O", 0.1192, 0.7782, 0.2353], ["O", 0.9259, 0.4914, 0.1774], ["O", 0.1226, 0.7193, 0.6316], ["Si", 0.8131, 0.6565, 0.4965], ["Si", 0.0458, 0.0356, 0.961], ["B", 0.0589, 0.7406, 0.3222], ["Si", 0.3813, 0.1713, 0.0081], ["O", 0.892, 0.286, 0.4387], ["O", 0.2974, 0.776, 0.363], ["O", 0.721, 0.6273, 0.5961], ["O", 0.3109, 0.6341, 0.9616], ["O", 0.7443, 0.192, 0.377], ["O", 0.234, 0.2482, 0.5472], ["O", 0.6778, 0.7374, 0.9625], ["Si", 0.031, 0.7769, 0.5501], ["Si", 0.1512, 0.2766, 0.0123], ["O", 0.3167, 0.7315, 0.1588], ["O", 0.5766, 0.3373, 0.3967], ["Si", 0.7637, 0.7469, 0.2594], ["Si", 0.792, 0.4938, 0.1904], ["Si", 0.2663, 0.0542, 0.2964], ["Si", 0.1699, 0.2725, 0.2471], ["O", 0.1117, 0.3142, 0.1348], ["O", 0.2331, 0.4629, 0.5264], ["O", 0.3786, 0.6483, 0.5131], ["O", 0.9842, 0.6582, 0.3024]]}, "structure_after_r2scan": {"lattice_angstrom": [[11.849, 0.135, 0.238], [0.135, 12.102, 0.376], [0.238, 0.376, 12.351]], "sites_fractional": [["O", 0.4025, 0.0774, 0.3364], ["Si", 0.1915, 0.6404, 0.7223], ["O", 0.5504, 0.0526, 0.4819], ["O", 0.7351, 0.4657, 0.08], ["Si", 0.1795, 0.3529, 0.5895], ["O", 0.0519, 0.3598, 0.55], ["Si", 0.5891, 0.1515, 0.1532], ["O", 0.0192, 0.4578, 0.3601], ["O", 0.2047, 0.056, 0.4209], ["B", 0.7909, 0.7075, 0.9373], ["O", 0.2671, 0.3697, 0.2798], ["O", 0.1463, 0.9877, 0.9131], ["O", 0.4579, 0.4501, 0.5524], ["O", 0.9699, 0.3962, 0.7892], ["O", 0.5007, 0.6963, 0.3294], ["O", 0.9571, 0.9668, 0.0318], ["O", 0.9028, 0.7118, 0.5641], ["O", 0.1516, 0.5457, 0.2066], ["Si", 0.8624, 0.1199, 0.7845], ["Si", 0.6777, 0.0286, 0.9569], ["O", 0.3247, 0.0456, 0.0195], ["O", 0.6591, 0.1235, 0.0431], ["O", 0.6629, 0.3898, 0.5566], ["O", 0.4688, 0.7174, 0.8477], ["O", 0.3534, 0.0119, 0.8149], ["Si", 0.2749, 0.4997, 0.245], ["Si", 0.3763, 0.6745, 0.3855], ["O", 0.0815, 0.158, 0.0229], ["Si", 0.2215, 0.1106, 0.5365], ["B", 0.8489, 0.1862, 0.4352], ["O", 0.4905, 0.24, 0.5663], ["Si", 0.3347, 0.7348, 0.8839], ["O", 0.2835, 0.2587, 0.0128], ["B", 0.5527, 0.7964, 0.3139], ["Si", 0.5429, 0.353, 0.5139], ["O", 0.753, 0.6203, 0.217], ["O", 0.0692, 0.7678, 0.4257], ["Si", 0.0101, 0.3432, 0.4299], ["O", 0.0011, 0.9011, 0.5696], ["Si", 0.0983, 0.4188, 0.8101], ["O", 0.6449, 0.808, 0.2461], ["O", 0.9038, 0.09, 0.474], ["O", 0.5621, 0.9927, 0.9022], ["Si", 0.7318, 0.4977, 0.9516], ["O", 0.8295, 0.2456, 0.7444], ["Si", 0.7413, 0.4925, 0.5753], ["O", 0.5259, 0.0773, 0.7], ["Si", 0.8581, 0.8749, 0.0521], ["O", 0.4614, 0.1755, 0.1134], ["Si", 0.5219, 0.0177, 0.3603], ["Si", 0.5652, 0.6725, 0.9319], ["O", 0.9703, 0.1134, 0.8599], ["O", 0.3036, 0.5665, 0.689], ["O", 0.6074, 0.5447, 0.9169], ["O", 0.7691, 0.3889, 0.8902], ["Si", 0.4767, 0.0661, 0.824], ["Si", 0.2808, 0.9734, 0.9243], ["O", 0.1159, 0.5518, 0.7957], ["O", 0.0869, 0.2594, 0.3575], ["O", 0.5058, 0.6785, 0.0529], ["O", 0.3182, 0.5666, 0.3432], ["O", 0.7574, 0.0693, 0.8548], ["Si", 0.6834, 0.2978, 0.3147], ["O", 0.2442, 0.7354, 0.7905], ["O", 0.2646, 0.9521, 0.2339], ["O", 0.5985, 0.0563, 0.2529], ["O", 0.7903, 0.7373, 0.3841], ["O", 0.4528, 0.1775, 0.8922], ["O", 0.8922, 0.0494, 0.6808], ["O", 0.7614, 0.4045, 0.2839], ["Si", 0.376, 0.6495, 0.088], ["Si", 0.9755, 0.0325, 0.5763], ["Si", 0.8404, 0.3714, 0.7778], ["O", 0.7361, 0.9303, 0.0288], ["O", 0.8389, 0.525, 0.4795], ["O", 0.1184, 0.3676, 0.9312], ["O", 0.7933, 0.4624, 0.6906], ["O", 0.5111, 0.8846, 0.3674], ["O", 0.3447, 0.067, 0.5798], ["Si", 0.252, 0.8202, 0.2458], ["Si", 0.4758, 0.1074, 0.5803], ["O", 0.8199, 0.5987, 0.9242], ["Si", 0.3483, 0.5284, 0.5717], ["Si", 0.0225, 0.5401, 0.254], ["O", 0.8529, 0.8185, 0.176], ["O", 0.1773, 0.355, 0.7207], ["O", 0.2329, 0.1622, 0.2312], ["O", 0.3672, 0.5279, 0.1486], ["O", 0.3152, 0.8462, 0.9476], ["O", 0.099, 0.0849, 0.5973], ["O", 0.6398, 0.2596, 0.2011], ["O", 0.8726, 0.7764, 0.9679], ["O", 0.12, 0.7922, 0.2393], ["O", 0.9312, 0.5024, 0.171], ["O", 0.1155, 0.7059, 0.6292], ["Si", 0.8094, 0.6587, 0.4923], ["Si", 0.037, 0.0549, 0.9596], ["B", 0.0572, 0.7415, 0.3221], ["Si", 0.3831, 0.1667, 0.0103], ["O", 0.8898, 0.2878, 0.4527], ["O", 0.2963, 0.7819, 0.3643], ["O", 0.6945, 0.6236, 0.5679], ["O", 0.3072, 0.6393, 0.9782], ["O", 0.7519, 0.192, 0.3765], ["O", 0.2374, 0.2431, 0.5419], ["O", 0.6804, 0.7443, 0.924], ["Si", 0.0241, 0.7713, 0.5505], ["Si", 0.1476, 0.2743, 0.0247], ["O", 0.3248, 0.7484, 0.1604], ["O", 0.5715, 0.3352, 0.3863], ["Si", 0.7655, 0.7445, 0.2545], ["Si", 0.7943, 0.4972, 0.1884], ["Si", 0.2753, 0.0577, 0.3059], ["Si", 0.174, 0.2792, 0.2543], ["O", 0.1137, 0.3203, 0.1429], ["O", 0.243, 0.4594, 0.5326], ["O", 0.3792, 0.6472, 0.5131], ["O", 0.9863, 0.66, 0.2969]]}, "run_times": ["r²SCAN and HSE06 on the channel's crystal in our DFT code (8 atoms): 9 s on 16 vCPUs (AMD EPYC).", "melt, quench and vibrations of the glass with PET-MAD, 6 runs (118 atoms): 2,269 to 2,342 s each on 4 vCPUs (AMD EPYC).", "r²SCAN relaxation of the glass in our DFT code, 6 runs (118 atoms): 123 to 298 s each on 16 vCPUs (AMD EPYC).", "levels of the glass in our DFT code, once with HSE06 and twice with dielectric-dependent PBE0, 6 runs (118 atoms): 240 to 403 s each on 16 vCPUs (AMD EPYC, Intel Xeon).", "melt and quench of the insulator on the channel with PET-MAD, 10 runs (253 atoms): 647 to 1,498 s each on 16 vCPUs (AMD EPYC, Intel Xeon).", "r²SCAN relaxation of the stack in our DFT code, 10 runs (253 atoms): 77 to 260 s each on 16 vCPUs (AMD EPYC, Intel Xeon)."]}